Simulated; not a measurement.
{"series": "Core levels of the products of the adsorption of SiH2Cl2 on AlN(0001)", "what_changes": "how the surface is ended", "about": "These values are gathered from the members' own records, and the series may have further members that aren't given here. A pair of members is compared in the methods that have both. The methods disagree on it if two put it in opposite orders, each by more than any stated margin, and it's otherwise too close to tell if one is within that margin. Signs are counted likewise. A percentage is null where the mean size is within the margin. Agreement between methods doesn't show that they're right.", "quantities": [{"quantity": "Si 2p3/2 binding energy from the clean face's vacuum level, in eV", "methods_and_checks": ["Plane-wave PAW DFT in VASP 6.6.1, as the difference of total energies with and without a core hole, corrected on a surface for the hole's periodic images. Each functional takes the same structure, which r²SCAN+rVV10 in our DFT code relaxed, mostly from a learned potential's proposal. Each element's binding energies are tied to one measured line, so the functionals' agreement on their size shows little, and it's their changes between members that test them. The runs have a frozen core, and on our test molecules r²SCAN's 2p shifts of Al, Si, P and S were on average 6 to 7% larger than all-electron PySCF's, by up to 0.6 eV, and some metals' were off by as large a share or more. A small shift whose initial- and final-state parts nearly cancel can be off by a larger one. A member with unlike atoms of an element gives the sort that its note names. Unless the quantity names an element, that atom can be of another element from one member to the next, as the one that binds comes first. Outside metals each face has its own zero, its vacuum level, so a change of binding energy between faces includes that of their potentials, and spectra wouldn't show it as it stands. Members can differ in their site and coverage, and their own records have the known errors."], "members": [{"member": "AlN(0001), with three F for every four top Al atoms", "note": "2p3/2 of Si in ClH2Si, bonded to 2 H and Cl, and to F of the surface; its own record has a doubt; its sort is unchecked against measurements", "r²SCAN": 109.82, "HSE06": 109.92, "PBEsol": 109.63}, {"member": "AlN(0001), with OH on three in four of the top Al atoms and H₂O on the rest", "note": "2p3/2 of Si in ClH2Si, bonded to 2 H and Cl, and to O of the surface; its own record has a doubt; its sort is unchecked against measurements", "r²SCAN": 106.39, "HSE06": 106.43, "PBEsol": 106.25}], "agreement": {"margin": 0.1, "all methods": {"on_each_member's_sign": {"agree": 2, "disagree": 0}, "on_each_pair's_order": {"agree": 1, "disagree": 0}}, "HSE06 against r²SCAN": {"on_each_member's_sign": {"agree": 2, "disagree": 0}, "on_each_pair's_order": {"agree": 1, "disagree": 0}, "mean_difference": 0.07, "mean_absolute_difference_as_percent_of_the_mean_size": 0.1, "mean_absolute_difference_in_changes_between_members_as_percent_of_their_mean_size": 1.7}, "PBEsol against r²SCAN": {"on_each_member's_sign": {"agree": 2, "disagree": 0}, "on_each_pair's_order": {"agree": 1, "disagree": 0}, "mean_difference": -0.165, "mean_absolute_difference_as_percent_of_the_mean_size": 0.2, "mean_absolute_difference_in_changes_between_members_as_percent_of_their_mean_size": 1.5}}}, {"quantity": "shift from free SiH2Cl2's Si bonded to 2 H and 2 Cl, in eV", "methods_and_checks": ["Plane-wave PAW DFT in VASP 6.6.1, as the difference of total energies with and without a core hole, corrected on a surface for the hole's periodic images. Each functional takes the same structure, which r²SCAN+rVV10 in our DFT code relaxed, mostly from a learned potential's proposal. Each element's binding energies are tied to one measured line, so the functionals' agreement on their size shows little, and it's their changes between members that test them. The runs have a frozen core, and on our test molecules r²SCAN's 2p shifts of Al, Si, P and S were on average 6 to 7% larger than all-electron PySCF's, by up to 0.6 eV, and some metals' were off by as large a share or more. A small shift whose initial- and final-state parts nearly cancel can be off by a larger one. A member with unlike atoms of an element gives the sort that its note names. Unless the quantity names an element, that atom can be of another element from one member to the next, as the one that binds comes first. Outside metals each face has its own zero, its vacuum level, so a change of binding energy between faces includes that of their potentials, and spectra wouldn't show it as it stands. Members can differ in their site and coverage, and their own records have the known errors."], "members": [{"member": "AlN(0001), with three F for every four top Al atoms", "note": "2p3/2 of Si in ClH2Si, bonded to 2 H and Cl, and to F of the surface; counted from free SiH2Cl2's Si bonded to 2 H and 2 Cl; its own record has a doubt; its sort is unchecked against measurements", "r²SCAN": 0.97, "HSE06": 1.03, "PBEsol": 0.89}, {"member": "AlN(0001), with OH on three in four of the top Al atoms and H₂O on the rest", "note": "2p3/2 of Si in ClH2Si, bonded to 2 H and Cl, and to O of the surface; counted from free SiH2Cl2's Si bonded to 2 H and 2 Cl; its own record has a doubt; its sort is unchecked against measurements", "r²SCAN": -2.46, "HSE06": -2.46, "PBEsol": -2.48}], "agreement": {"margin": 0.1, "all methods": {"on_each_member's_sign": {"agree": 2, "disagree": 0}, "on_each_pair's_order": {"agree": 1, "disagree": 0}}, "HSE06 against r²SCAN": {"on_each_member's_sign": {"agree": 2, "disagree": 0}, "on_each_pair's_order": {"agree": 1, "disagree": 0}, "mean_difference": 0.03, "mean_absolute_difference_as_percent_of_the_mean_size": 1.7, "mean_absolute_difference_in_changes_between_members_as_percent_of_their_mean_size": 1.7}, "PBEsol against r²SCAN": {"on_each_member's_sign": {"agree": 2, "disagree": 0}, "on_each_pair's_order": {"agree": 1, "disagree": 0}, "mean_difference": -0.05, "mean_absolute_difference_as_percent_of_the_mean_size": 2.9, "mean_absolute_difference_in_changes_between_members_as_percent_of_their_mean_size": 1.7}}}, {"quantity": "Cl 2p3/2 binding energy from the clean face's vacuum level, in eV", "methods_and_checks": ["Plane-wave PAW DFT in VASP 6.6.1, as the difference of total energies with and without a core hole, corrected on a surface for the hole's periodic images. Each functional takes the same structure, which r²SCAN+rVV10 in our DFT code relaxed, mostly from a learned potential's proposal. Each element's binding energies are tied to one measured line, so the functionals' agreement on their size shows little, and it's their changes between members that test them. The runs have a frozen core, and on our test molecules r²SCAN's 2p shifts of Al, Si, P and S were on average 6 to 7% larger than all-electron PySCF's, by up to 0.6 eV, and some metals' were off by as large a share or more. A small shift whose initial- and final-state parts nearly cancel can be off by a larger one. A member with unlike atoms of an element gives the sort that its note names. Unless the quantity names an element, that atom can be of another element from one member to the next, as the one that binds comes first. Outside metals each face has its own zero, its vacuum level, so a change of binding energy between faces includes that of their potentials, and spectra wouldn't show it as it stands. Members can differ in their site and coverage, and their own records have the known errors."], "members": [{"member": "AlN(0001), with three F for every four top Al atoms", "note": "2p3/2 of Cl, bonded to Al of the surface; its own record has a doubt; its sort is unchecked against measurements", "r²SCAN": 204.3, "HSE06": 204.32, "PBEsol": 204.35}, {"member": "AlN(0001), with OH on three in four of the top Al atoms and H₂O on the rest", "note": "2p3/2 of Cl in ClH2Si, bonded to Si; its own record has a doubt; its sort is unchecked against measurements", "r²SCAN": 204.36, "HSE06": 204.32, "PBEsol": 204.35}], "agreement": {"margin": 0.1, "all methods": {"on_each_member's_sign": {"agree": 2, "disagree": 0}, "on_each_pair's_order": {"agree": 0, "disagree": 0, "too_close_to_tell": 1}}, "HSE06 against r²SCAN": {"on_each_member's_sign": {"agree": 2, "disagree": 0}, "on_each_pair's_order": {"agree": 0, "disagree": 0, "too_close_to_tell": 1}, "mean_difference": -0.01, "mean_absolute_difference_as_percent_of_the_mean_size": 0.0, "mean_absolute_difference_in_changes_between_members_as_percent_of_their_mean_size": null}, "PBEsol against r²SCAN": {"on_each_member's_sign": {"agree": 2, "disagree": 0}, "on_each_pair's_order": {"agree": 0, "disagree": 0, "too_close_to_tell": 1}, "mean_difference": 0.02, "mean_absolute_difference_as_percent_of_the_mean_size": 0.0, "mean_absolute_difference_in_changes_between_members_as_percent_of_their_mean_size": null}}}, {"quantity": "shift from free SiH2Cl2's Cl bonded to Si, in eV", "methods_and_checks": ["Plane-wave PAW DFT in VASP 6.6.1, as the difference of total energies with and without a core hole, corrected on a surface for the hole's periodic images. Each functional takes the same structure, which r²SCAN+rVV10 in our DFT code relaxed, mostly from a learned potential's proposal. Each element's binding energies are tied to one measured line, so the functionals' agreement on their size shows little, and it's their changes between members that test them. The runs have a frozen core, and on our test molecules r²SCAN's 2p shifts of Al, Si, P and S were on average 6 to 7% larger than all-electron PySCF's, by up to 0.6 eV, and some metals' were off by as large a share or more. A small shift whose initial- and final-state parts nearly cancel can be off by a larger one. A member with unlike atoms of an element gives the sort that its note names. Unless the quantity names an element, that atom can be of another element from one member to the next, as the one that binds comes first. Outside metals each face has its own zero, its vacuum level, so a change of binding energy between faces includes that of their potentials, and spectra wouldn't show it as it stands. Members can differ in their site and coverage, and their own records have the known errors."], "members": [{"member": "AlN(0001), with three F for every four top Al atoms", "note": "2p3/2 of Cl, bonded to Al of the surface; counted from free SiH2Cl2's Cl bonded to Si; its own record has a doubt; its sort is unchecked against measurements", "r²SCAN": -2.15, "HSE06": -2.12, "PBEsol": -2.11}, {"member": "AlN(0001), with OH on three in four of the top Al atoms and H₂O on the rest", "note": "2p3/2 of Cl in ClH2Si, bonded to Si; counted from free SiH2Cl2's Cl bonded to Si; its own record has a doubt; its sort is unchecked against measurements", "r²SCAN": -2.1, "HSE06": -2.11, "PBEsol": -2.11}], "agreement": {"margin": 0.1, "all methods": {"on_each_member's_sign": {"agree": 2, "disagree": 0}, "on_each_pair's_order": {"agree": 0, "disagree": 0, "too_close_to_tell": 1}}, "HSE06 against r²SCAN": {"on_each_member's_sign": {"agree": 2, "disagree": 0}, "on_each_pair's_order": {"agree": 0, "disagree": 0, "too_close_to_tell": 1}, "mean_difference": 0.01, "mean_absolute_difference_as_percent_of_the_mean_size": 0.9, "mean_absolute_difference_in_changes_between_members_as_percent_of_their_mean_size": null}, "PBEsol against r²SCAN": {"on_each_member's_sign": {"agree": 2, "disagree": 0}, "on_each_pair's_order": {"agree": 0, "disagree": 0, "too_close_to_tell": 1}, "mean_difference": 0.015, "mean_absolute_difference_as_percent_of_the_mean_size": 1.2, "mean_absolute_difference_in_changes_between_members_as_percent_of_their_mean_size": null}}}]}